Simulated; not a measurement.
{"formula": "Cd4ZnTe5", "space_group": "R3m", "property": "surface energy and band edges", "of": {"face": "(1 1 -2 3)", "terminations": ["Cd, with Te at 0.12 Å, Cd at 0.46 Å, Te at 0.58 Å, Cd at 0.92 Å, Te at 1.04 Å and Cd at 1.38 Å beneath it as cut", "Te, with Zn at 0.09 Å beneath it as cut"]}, "method": {"name": "r²SCAN+rVV10 on a slab", "program": "dft"}, "notes": ["The cut breaks 6.1 Cd–Te (2.80 to 2.82 Å) and 1.4 Zn–Te (2.73 Å) bonds per nm², for the two new faces together.", "The slab's two sides differ, so its energy and stress are their means, and any pair of numbers is in the order of the terminations.", "The slab is bare and stoichiometric. A learned potential (PET-OMat) chose its cut.", "The values leave out spin–orbit coupling.", "The remaining notes are on the crystal's structure and ground state.", "Without spin–orbit coupling, a narrow gap in r²SCAN+rVV10 of a compound of Sb, Te, Hg or Tl can be too wide as well as too narrow.", "With spin–orbit coupling a gap in r²SCAN+rVV10 is usually too narrow, so it needn't be nearer the real one than the gap without."], "caution": "Some of these results are doubtful; see the notes after them.", "values": {"mean_surface_energy_J_per_m2": null, "ionisation_energy_eV": null, "electron_affinity_eV": null}, "structure": {"cell": {"a": 4.543, "c": 55.94}, "sites": [["Cd", "3a", 0, 0, 0], ["Cd", "3a", 0, 0, 0.1969], ["Cd", "3a", 0, 0, 0.4015], ["Cd", "3a", 0, 0, 0.5985], ["Zn", "3a", 0, 0, 0.7997], ["Te", "3a", 0, 0, 0.1465], ["Te", "3a", 0, 0, 0.3512], ["Te", "3a", 0, 0, 0.5482], ["Te", "3a", 0, 0, 0.7526], ["Te", "3a", 0, 0, 0.9497]], "relaxed_in": "r²SCAN+rVV10", "starting_structure": "a calculated one from the Alexandria database", "slab": {"atoms": 80, "thickness_A": 18.0, "surface_cell": {"a": 7.87, "b": 18.83, "gamma": 94.0}}}, "ground_state": {"method": "r²SCAN+rVV10", "program": "dft", "energy_above_hull_meV_per_atom": 14, "magnetic_order": "none"}, "notes_on_the_results": {"notes": ["As cut, the slab has an electric field inside, from a polar cut or from charge that passes between its sides, and it wasn't relaxed. Another termination of this face needn't have one. Such a field tilts a slab's levels, and makes its energy depend on its thickness. So its figures are unreliable, and none is given as a value."], "on_the_method": {"known_error": "None applies, since it gives no value."}}, "run_times": {"this_property": ["The learned potential PET-OMat, first guess at the structure, which DFT may not use (10 atoms): 15 s on 4 vCPUs (Intel Xeon).", "The learned potential PET-OMat, screening and relaxations of candidate slabs, 4 runs (at most 128 atoms): from 60 s (1 face) to 4.9 min (14 faces) on 16 vCPUs, summing to 8.6 min.", "r²SCAN+rVV10 relaxation in a fixed cell, 3 runs (cell with vacuum): from 50 s (50 atoms, 3 k-points, 4 steps) to 3.0 min (80 atoms, 3 k-points, 5 steps) on 16 vCPUs, summing to 6.3 min.", "r²SCAN+rVV10 relaxation in a fixed cell (50 atoms, 4 k-points, cell with vacuum, 4 steps): 5 s on one H100 GPU.", "r²SCAN+rVV10 single point, 2 runs (cell with vacuum): 4 s (50 atoms, 6 k-points) and 12 s (80 atoms, 21 k-points) on one H100 GPU.", "r²SCAN+rVV10 single point, 6 runs: from 16 s (10 atoms, 66 k-points) to 4.4 min (10 atoms, 609 k-points) on 4 vCPUs, summing to 8.9 min.", "r²SCAN+rVV10 single point, 13 runs: from 22 s (50 atoms, 2 k-points, cell with vacuum) to 4.7 min (80 atoms, 21 k-points, cell with vacuum) on 16 vCPUs (AMD EPYC), summing to 27 min.", "r²SCAN+rVV10 single point with band energies, 2 runs (80 atoms, cell with vacuum): 4.9 min (6 k-points, bands at 11 k-points) and 5.3 min (5 k-points, bands at 13 k-points) on 16 vCPUs (AMD EPYC).", "r²SCAN+rVV10 single point with band energies, 2 runs (10 atoms, bands at 1 k-point): 5 s (25 k-points) and 13 s (49 k-points) on 4 vCPUs.", "HSE06 single point (10 atoms, 49 k-points): 13 s on 16 vCPUs (AMD EPYC).", "HSE06 single point (50 atoms, 2 k-points, cell with vacuum): 51 min on 16 vCPUs (AMD EPYC).", "HSE06 single point (50 atoms, 3 k-points, cell with vacuum): 38 min on 32 vCPUs (AMD EPYC).", "Together these used 48 vCPU-hours and 21 s of an H100.", "These runs were for 6 cuts of its faces together."]}}